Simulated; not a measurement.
{"formula": "Pt5GaSi", "space_group": "P4/mmm", "property": "electric field gradients and quadrupole couplings", "method": {"name": "r²SCAN", "program": "dft", "known_error": "These runs use's own PAW data, which differ from the ground state's."}, "notes": ["The gradients are for atoms at rest. Vzz is the tensor's principal value of largest size. A coupling is the size of eQVzz/h, for the isotope's tabulated quadrupole moment Q (Stone, IAEA, INDC(NDS)-0833, 2021). A site's number counts its element's sites in the structure's order.", "Spin–orbit coupling is left out, which can move the gradients at and beside Pt. In our tests it moved some heavy elements' by next to nothing, and Bi's in Bi₂Se₃ by over half."], "caution": "Some of these results are doubtful; see the notes after them.", "values": {"sites": {"Pt1": {"Vzz_1e21_V_per_m2": -12.5, "asymmetry": 0.0, "Vzz_axis": "along c"}, "Pt2": {"Vzz_1e21_V_per_m2": -10.4, "asymmetry": 0.07, "Vzz_axis": "at right angles to c"}, "Ga": {"Vzz_1e21_V_per_m2": 0.28, "asymmetry": 0.0, "isotope": "69Ga", "quadrupole_coupling_size_MHz": 1.17, "highest_NQR_line_MHz": 0.583}, "Si": {"Vzz_1e21_V_per_m2": 0.44, "asymmetry": 0.0}}}, "structure": {"cell": {"a": 3.909, "c": 6.958}, "sites": [["Pt", "1a", 0, 0, 0], ["Pt", "4i", 0, 0.5, 0.2887], ["Ga", "1c", 0.5, 0.5, 0], ["Si", "1b", 0, 0, 0.5]], "relaxed_in": "r²SCAN", "starting_structure": "a calculated one from the Alexandria database"}, "ground_state": {"method": "r²SCAN", "program": "dft", "energy_above_hull_meV_per_atom": 30, "magnetic_order": "none"}, "notes_on_the_results": {"notes": ["By Löwdin's projections in the DFT code, Pt1's d orbitals hold 9.07 electrons, and dxy + dx²−y² − (dxz + dyz)/2 − dz² is +0.02, with z along the axis of Vzz; Pt2's d orbitals hold 9.00 electrons, and dxy + dx²−y² − (dxz + dyz)/2 − dz² is +0.11, with z along the axis of Vzz. These counts move charge from anions to cations, so they compare only between sites with like neighbours, and to about 0.03 electron. A positive imbalance makes Vzz more positive, but uneven p orbitals, which aren't counted, often outweigh it.", "The gradient at Pt1 and Pt2 is what is left of large parts that cancel.", "At Ga and Si, a coarser mesh of k-points may change the gradient by up to a quarter, or by 0.04 × 10²¹ V/m² where it is small.", "We haven't compared a gradient at Pt1 and Pt2 with measurement, so the known error doesn't cover it."]}, "run_times": {"this_property": ["r²SCAN single point with electric field gradients (7 atoms, 3,600 k-points): 1.8 min on 4 vCPUs (Intel Xeon).", "r²SCAN single point with electric field gradients on a coarser k-mesh as a check (7 atoms, 1,728 k-points): 42 s on 4 vCPUs (Intel Xeon).", "r²SCAN single point (7 atoms, 810 k-points): 19 s on 4 vCPUs (AMD EPYC).", "Together these used 11 vCPU-minutes."]}}